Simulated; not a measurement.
{"formula": "La4Rh2Au", "space_group": "I-42d", "property": "Mössbauer parameters", "of": {"nucleus": "197Au"}, "method": {"name": "r²SCAN", "program": "dft", "known_error": "Those of linear gold(I) were 11 to 38% too small, and those of square-planar gold(III) up to 1.9 mm/s off, most of all where the measured one is near zero."}, "notes": ["Spin–orbit coupling is left out, which can move the gradients at and beside Au. In our tests it moved some heavy elements' by next to nothing, and Bi's in Bi₂Se₃ by over half.", "The line was fitted to shifts from −1.47 to +2.45 mm/s, so one outside that range may be further off."], "structure": {"cell": {"a": 9.289, "c": 8.838}, "sites": [["La", "16e", 0.0593, 0.1881, 0.3302], ["Rh", "8d", 0.3669, 0.25, 0.125], ["Au", "4a", 0, 0, 0]], "relaxed_in": "r²SCAN", "starting_structure": "a calculated one from the Alexandria database"}, "values": {"sites": {"Au": {"isomer_shift_mm_per_s": null, "quadrupole_splitting_mm_per_s": -2.18, "Vzz_1e21_V_per_m2": -20.6, "asymmetry": 0, "Vzz_axis": "along c"}}}, "ground_state": {"method": "r²SCAN", "program": "dft", "energy_above_hull_meV_per_atom": 8, "magnetic_order": "none"}, "notes_on_the_results": {"notes": ["The parameters are for atoms at rest. Velocities are for the γ ray of 77.3 keV. The splitting has the sign of eQVzz, for the ground level's tabulated quadrupole moment Q of +547 mb (Stone, IAEA, INDC(NDS)-0833, 2021).", "At Au the isomer shift comes out as +8.36 mm/s.", "By Löwdin's projections in the DFT code, Au's d orbitals hold 9.58 electrons, and dxy + dx²−y² − (dxz + dyz)/2 − dz² is −0.03, with z along the axis of Vzz. These counts move charge from anions to cations, so they compare only between sites with like neighbours, and to about 0.03 electron. A positive imbalance makes Vzz more positive, but uneven p orbitals, which aren't counted, often outweigh it.", "The isomer shift is against a source in Pt, from the density at the nucleus by a straight line that is fitted to the measured shifts of 12 sites. It misses those by nearly a fifth of their range, so the shift isn't given as a value."]}, "run_times": {"this_property": ["r²SCAN single point with electric field gradients (14 atoms, 8×8×8 k-mesh): 4.3 min on 4 vCPUs (Intel Xeon).", "r²SCAN single point with electric field gradients on a coarser k-mesh as a check (14 atoms, 256 k-points): 2.2 min on 4 vCPUs (Intel Xeon).", "r²SCAN single point (14 atoms, 256 k-points): 85 s on 4 vCPUs (AMD EPYC).", "Together these used 32 vCPU-minutes."]}}